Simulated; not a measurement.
{"formula": "YNi5Ge3", "space_group": "Pnma", "property": "electric field gradients and quadrupole couplings", "method": {"name": "r²SCAN", "program": "our DFT code", "known_error": "In our tests on 74 crystals, 83 quadrupole couplings of various elements lay typically 10% from the measured ones, and within 25% four times in five, though small ones can be far off."}, "notes": ["The gradients are for atoms at rest. Vzz is the tensor's principal value of largest size. A coupling is the size of eQVzz/h, for the isotope's tabulated quadrupole moment Q (Stone, IAEA, INDC(NDS)-0833, 2021). A site's number counts its element's sites in the structure's order."], "caution": "Some of these results are doubtful; see the notes after them.", "values": {"sites": {"Y": {"Vzz_1e21_V_per_m2": 2.33, "asymmetry": 0.47}, "Ni1": {"Vzz_1e21_V_per_m2": 1.64, "asymmetry": 0.25, "isotope": "61Ni", "quadrupole_coupling_size_MHz": 6.43, "highest_NQR_line_MHz": 3.25}, "Ni2": {"Vzz_1e21_V_per_m2": -1.46, "asymmetry": 0.16, "isotope": "61Ni", "quadrupole_coupling_size_MHz": 5.73, "highest_NQR_line_MHz": 2.88}, "Ni3": {"Vzz_1e21_V_per_m2": -1.63, "asymmetry": 0.89, "isotope": "61Ni", "quadrupole_coupling_size_MHz": 6.38, "highest_NQR_line_MHz": 3.58}, "Ni4": {"Vzz_1e21_V_per_m2": -1.24, "asymmetry": 0.28, "isotope": "61Ni", "quadrupole_coupling_size_MHz": 4.88, "highest_NQR_line_MHz": 2.47}, "Ni5": {"Vzz_1e21_V_per_m2": -1.59, "asymmetry": 0.57, "isotope": "61Ni", "quadrupole_coupling_size_MHz": 6.22, "highest_NQR_line_MHz": 3.27}, "Ge1": {"Vzz_1e21_V_per_m2": 1.65, "asymmetry": 0.94, "Vzz_axis": "at 42° to its shortest bond (to Ni)", "isotope": "73Ge", "quadrupole_coupling_size_MHz": 7.82, "highest_NQR_line_MHz": 1.21}, "Ge2": {"Vzz_1e21_V_per_m2": 7.97, "asymmetry": 0.79, "Vzz_axis": "at 80° to its shortest bond (to Ni)", "isotope": "73Ge", "quadrupole_coupling_size_MHz": 37.8, "highest_NQR_line_MHz": 5.97}, "Ge3": {"Vzz_1e21_V_per_m2": -5.25, "asymmetry": 0.6, "Vzz_axis": "at 38° to its shortest bond (to Ni)", "isotope": "73Ge", "quadrupole_coupling_size_MHz": 24.9, "highest_NQR_line_MHz": 4.02}}}, "structure": {"cell": {"a": 18.941, "b": 3.833, "c": 6.782}, "sites": [["Y", "4c", 0.1449, 0.25, 0.1213], ["Ni", "4c", 0.0134, 0.25, 0.3837], ["Ni", "4c", 0.1124, 0.25, 0.6433], ["Ni", "4c", 0.2922, 0.25, 0.9269], ["Ni", "4c", 0.3002, 0.25, 0.311], ["Ni", "4c", 0.4955, 0.25, 0.6346], ["Ge", "4c", 0.2364, 0.25, 0.618], ["Ge", "4c", 0.4136, 0.25, 0.9103], ["Ge", "4c", 0.4251, 0.25, 0.3506]], "relaxed_in": "r²SCAN", "starting_structure": "a calculated one from the Materials Project"}, "ground_state": {"method": "r²SCAN", "program": "our DFT code", "energy_above_hull_meV_per_atom": 0, "magnetic_order": "none"}, "notes_on_the_results": {"notes": ["By Löwdin's projections, Ge1's p orbital along the axis of Vzz holds 1.08 electrons, and the two across it 1.12 each on average; Ge2's p orbital along the axis of Vzz holds 0.98 electrons, and the two across it 1.11 each on average; Ge3's p orbital along the axis of Vzz holds 1.14 electrons, and the two across it 1.05 each on average. These counts move charge from anions to cations, so they compare only between sites with like neighbours, and to about 0.03 electron. In our tests an imbalance of under 0.2 electron followed the gradient poorly.", "The gradient at Ni1, Ni2, Ni3, Ni4 and Ni5 is less sure than the known error says. In our repeats of gradients over 0.3 × 10²¹ V/m² that passed our other checks, our DFT code's and VASP's sizes differed by over a quarter at 17 of 48 sites of Ni and 12 of 44 of Ir, against 4% of all others.", "At Y, Ni1, Ni2, Ni3, Ni4 and Ni5, a coarser mesh of k-points may change the gradient by up to a quarter, or by 0.04 × 10²¹ V/m² where it is small.", "Where the asymmetry is near 1, Vzz's sign and axis say little."]}, "run_times": {"this_property": ["Our DFT code, r²SCAN single point with electric field gradients, 2 runs (36 atoms): 53 s (108 k-points) and 1.7 min (200 k-points) on 16 vCPUs (AMD EPYC).", "Our DFT code, r²SCAN single point (36 atoms, 180 k-points): 1.8 min on 16 vCPUs (AMD EPYC).", "Together these used 70 vCPU-minutes."]}}